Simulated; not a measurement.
{"formula": "Na2Ti2Sb2O", "space_group": "I4/mmm", "property": "the elastic constants, and the bulk, shear and Young's moduli, in HSE06", "method": {"name": "small strains in HSE06, starting from the crystal as relaxed in HSE06", "program": "dft", "run_in": "HSE06", "in_general": "The crystal is relaxed in HSE06, with D3 dispersion if its ground state is in HSE06+D3 or has layers, chains or molecules, and strained slightly along each independent direction, in its magnetic order. Each cell's atoms are relaxed on a coarse k-mesh, and r²SCAN's change of stress on a fine one corrects for that, except in magnetic, correlated or nearly gapless insulators. The moduli are Hill's means at 0 K. The DFT code relaxes the crystal and each strained cell's atoms, and gives the stresses. Our own scripts combine them and fit the constants.", "caveats": ["Those differ slightly, which adds to the error of any difference between the runs, and can by itself fail a check."]}, "caution": "Some of these results are doubtful; see the notes after them.", "values": {"bulk_modulus_in_HSE06_in_GPa": null, "shear_modulus_in_HSE06_in_GPa": null, "Young's_modulus_in_HSE06_in_GPa": null}, "structure": {"cell": {"a": 4.198, "c": 16.432}, "sites": [["Na", "4e", 0, 0, 0.1812], ["Ti", "4c", 0, 0.5, 0], ["Sb", "4e", 0, 0, 0.3797], ["O", "2a", 0, 0, 0]], "relaxed_in": "HSE06", "starting_structure": "a measured one from the Crystallography Open Database"}, "notes_on_the_results": {"notes": ["There are no reliable elastic constants in HSE06. A strained cell lies 25.2 meV per atom higher than it would if its stress were linear in the strain, so the stresses give no reliable elastic constants. That can happen where a strain lets an open shell's orbitals or spins settle into another state, or where the crystal is near an instability.", "A linear fit to the stresses all the same gives, in GPa, C₁₁ = 33.5, C₁₂ = 119, C₁₃ = 26.8, C₃₃ = 64.2, C₄₄ = 26.2, C₆₆ = 73.7 (atoms relaxed under strains of about 2%, x along a and y in the plane of a and b). By those the crystal would be mechanically unstable. These numbers may be far off, and don't count as results."]}, "run_times": {"this_calculation": ["r²SCAN relaxation in a fixed cell for the elastic constants, 9 runs (7 atoms, 16×16×16 k-mesh, spin-polarised): from 1.9 min (4 steps) to 14 min (5 steps) on 16 vCPUs, summing to 57 min.", "HSE06 relaxation in a fixed cell for the elastic constants, 6 runs (7 atoms, 72 k-points, spin-polarised): from 3.0 min (1 step) to 18 min (5 steps) on 16 vCPUs, summing to 46 min.", "r²SCAN single point for the elastic constants, 18 runs (7 atoms, spin-polarised): from 6 s (72 k-points) to 14 s (147 k-points) on 4 vCPUs (AMD EPYC), summing to 2.9 min.", "r²SCAN single point for the elastic constants, 10 runs (7 atoms, 16×16×16 k-mesh, spin-polarised): 31 s to 6.9 min each on 16 vCPUs, summing to 26 min.", "HSE06 single point for the elastic constants, 4 runs (7 atoms, 147 k-points, spin-polarised): 7.7 to 10 min each on 16 vCPUs, summing to 37 min.", "Together these used 44 vCPU-hours."]}}